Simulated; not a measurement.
{"formula": "Mg4Pd2Sn3", "space_group": "C2/m", "property": "electric field gradients and quadrupole couplings", "method": {"name": "r²SCAN", "program": "our DFT code", "known_error": "In our tests on 74 crystals, 83 quadrupole couplings of various elements lay typically 10% from the measured ones, and within 25% four times in five, though small ones can be far off."}, "notes": ["The gradients are for atoms at rest. Vzz is the tensor's principal value of largest size. A coupling is the size of eQVzz/h, for the isotope's tabulated quadrupole moment Q (Stone, IAEA, INDC(NDS)-0833, 2021). A site's number counts its element's sites in the structure's order.", "Spin–orbit coupling is left out, which can move the gradients at and beside Sn. In our tests it moved some heavy elements' by next to nothing, and Bi's in Bi₂Se₃ by over half.", "The gradient at Pd is what is left of large parts that cancel. In our repeats of gradients over 0.3 × 10²¹ V/m² that passed our other checks, our DFT code's and VASP's sizes differed by over a quarter at 3 of 36 sites of Pd and 12 of 55 of Pt."], "caution": "Some of these results are doubtful; see the notes after them.", "values": {"sites": {"Mg1": {"Vzz_1e21_V_per_m2": -0.65, "asymmetry": 0.41, "Vzz_axis": "towards a neighbouring Pd", "isotope": "25Mg", "quadrupole_coupling_size_MHz": 3.14, "highest_NQR_line_MHz": 0.913}, "Mg2": {"Vzz_1e21_V_per_m2": -1.16, "asymmetry": 0.24, "Vzz_axis": "towards a neighbouring Pd", "isotope": "25Mg", "quadrupole_coupling_size_MHz": 5.58, "highest_NQR_line_MHz": 1.65}, "Pd": {"Vzz_1e21_V_per_m2": -2.97, "asymmetry": 0.85, "isotope": "105Pd", "quadrupole_coupling_size_MHz": 47.3, "highest_NQR_line_MHz": 12.8}, "Sn1": {"Vzz_1e21_V_per_m2": -14.2, "asymmetry": 0.73}, "Sn2": {"Vzz_1e21_V_per_m2": 12.0, "asymmetry": 0.18}}}, "structure": {"cell": {"a": 14.211, "b": 4.504, "c": 5.794, "beta": 94.9}, "sites": [["Mg", "4i", 0.2115, 0, 0.1513], ["Mg", "4i", 0.4142, 0, 0.6465], ["Pd", "4i", 0.405, 0, 0.1346], ["Sn", "2a", 0, 0, 0], ["Sn", "4i", 0.1639, 0, 0.6456]], "relaxed_in": "r²SCAN", "starting_structure": "a calculated one from the Alexandria database"}, "ground_state": {"method": "r²SCAN", "program": "our DFT code", "energy_above_hull_meV_per_atom": 81, "magnetic_order": "none"}, "notes_on_the_results": {"notes": ["At Pd, Sn1 and Sn2, a coarser mesh of k-points may change the gradient by up to a quarter, or by 0.04 × 10²¹ V/m² where it is small.", "Where the asymmetry is near 1, Vzz's sign and axis say little."]}, "run_times": {"this_property": ["Our DFT code, r²SCAN single point with electric field gradients, 2 runs (9 atoms): 17 s (1,152 k-points) and 41 s (2,240 k-points) on 16 vCPUs (AMD EPYC)."]}}